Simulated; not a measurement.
{"material": "amorphous SiO₂/largely crystalline HfO₂ with an oxide layer of 75% Nb and 25% Li", "family": "dipole layers between amorphous silica and largely crystalline hafnia", "design": {"dopant": "Li", "codopant": "Nb", "share": 75}, "added_cations_1e14_per_cm2": {"Li": 1.81, "Nb": 5.44}, "method": "Learned potentials made this structure. NEP89 quenched the two films, and PET-MAD relaxed them, and then, with every mass set to 25 u, melted the middle of the stack at 5000 K, held it at 3200 K for 4.5 ps, cooled it to 1400 K in 9 ps and then to 100 K, and relaxed it. r²SCAN at 500 eV (PAW, Γ point, dipole correction) then relaxed it for up to 12 steps, towards 0.12 eV/Å. Atoms tagged 0 stayed where the potentials put them, and those tagged 2 moved as one body. The undoped stacks' and crystalline oxides' values were calculated beforehand in the DFT code, with the same PAW files. A threshold shift is the vacuum step of a blank, which is the same stack with a layer of HfO₂, less this stack's.", "check_against_measurements": "This method missed its check: for six elements, differences between mean shifts were 0.32 V off, where 0.25 was allowed and predicting no change gives 0.44. That supports a large change's direction, and not its size. The other quantities are unchecked. No measured shift was compared for Li. No measured shift was compared for Nb.", "limits": "There is no silicon channel, gate metal or fixed charge, and the layer was put at the interface by hand. The potentials have no explicit long-range electrostatics. PET-MAD's energies favour large dipoles more than r²SCAN's do, so it probably exaggerates differences between layers. The slab's free faces can set its gap. The melt's height is fixed by an assumed volume for each oxide, which the added thickness mostly repeats.", "note": "This is one small glass. Its step scatters from glass to glass by 0.6 to 1.2 V, depending on the layer, so only the mean of many is a prediction. A state's shares are as the DFT code divides it among the atoms, and another division would give other shares.", "zero_of_the_shifts": "The blank only adds HfO₂ to HfO₂, which should shift nothing, yet its vacuum step lies 0.26 ± 0.05 V from that of the stack with no layer, for an unknown cause. So the zero of these shifts is unsure by about that much, and those from the blank were mostly more negative than the measured ones.", "threshold_shift_of_all_cells_V": {"mean": -0.38, "standard_error": 0.066, "cells": 128, "mean_from_the_stack_with_no_layer": -0.116}, "r2SCAN": {"vacuum_step_hafnia_less_silica_eV": -1.078, "slab_gap_eV": 3.068, "highest_filled_state_shares": {"O": 0.95, "Si": 0.0, "Hf": 0.05, "Nb": 0.0, "Li": 0.0}, "lowest_empty_state_shares": {"O": 0.31, "Si": 0.0, "Hf": 0.05, "Nb": 0.64, "Li": 0.0}, "threshold_shift_V": -0.287, "largest_force_left_eV_per_angstrom": 0.115, "dopants": {"Li": {"effective_coordination_number": 2.42, "oxygen_bond_angstrom": 1.982, "share_of_its_oxygens_on_Si": 0.2, "share_of_its_oxygens_on_Hf": 0.6}, "Nb": {"effective_coordination_number": 4.9, "oxygen_bond_angstrom": 1.934, "share_of_its_oxygens_on_Si": 0.29, "share_of_its_oxygens_on_Hf": 0.46}}, "Si_O_Si_bridges": 42, "oxygens_on_one_Si": 12, "O_O_bonds": 0}, "structure_from_the_learned_potentials": {"cell_angstrom": [10.5, 10.5, 29.0], "elements": "O O O O O Si Si O Si Si Si Si O O O O O O Si O O O Si O Si Si O Si Si O O O O O O Si O O O O Si O O O O Si Si Si O O O Si Si Si O O O O O O O Si O O O Si O O Si Si O O Hf O O O Hf Hf O O O O Hf O O Hf O O Hf O Hf O O O Hf O O O O O Hf Hf O O O O O O O Hf O O O O O O O Hf Hf Hf Hf O O O O O Hf O O Hf Hf O O Hf Hf O O Hf Hf O Hf Hf O O O O O O Nb Nb Nb O Nb Li O Li O O O O O O O O O Nb O Nb", "tags": "000111011101001011000011101100111010001100010100101011000010011110001111122112112121112111222211122221122222211211121122211122222212112112111221111111111111111111111111", "positions_angstrom": [[0.65, 7.372, 8.526], [7.923, 1.244, 8.754], [8.606, 9.774, 5.741], [0.198, 3.505, 12.264], [2.706, 9.374, 10.681], [8.146, 6.395, 9.853], [7.054, 9.508, 6.184], [6.926, 6.136, 10.893], [8.051, 2.844, 9.121], [6.068, 4.757, 10.862], [3.577, 5.791, 7.116], [2.533, 8.028, 11.641], [9.646, 9.429, 8.049], [1.666, 3.479, 5.189], [8.935, 7.785, 10.03], [0.365, 2.667, 7.287], [0.069, 4.392, 19.208], [2.466, 6.614, 10.856], [6.63, 6.561, 6.919], [2.725, 1.775, 6.811], [2.504, 6.864, 6.517], [7.392, 6.573, 8.364], [2.708, 2.559, 11.449], [1.664, 1.321, 11.127], [6.901, 2.998, 12.826], [6.426, 0.661, 8.492], [5.612, 0.359, 9.822], [9.442, 3.905, 11.337], [10.016, 9.482, 6.481], [9.395, 3.806, 5.417], [9.294, 2.805, 10.144], [9.257, 5.281, 10.408], [5.228, 10.272, 12.305], [0.58, 0.2, 6.298], [6.744, 1.761, 11.773], [1.262, 1.297, 7.301], [8.175, 3.65, 7.73], [7.003, 2.709, 5.49], [6.788, 3.655, 9.872], [4.639, 5.207, 10.354], [0.353, 3.848, 6.141], [1.536, 0.612, 8.729], [5.041, 6.431, 7.208], [4.199, 2.027, 11.138], [3.737, 4.37, 6.37], [9.33, 2.519, 16.258], [5.783, 1.675, 5.799], [3.136, 2.977, 5.805], [8.249, 3.79, 12.445], [4.432, 2.27, 5.072], [6.362, 7.966, 16.904], [7.929, 3.869, 6.143], [3.062, 5.301, 10.121], [1.561, 10.473, 10.213], [6.676, 9.743, 7.757], [6.801, 7.912, 6.014], [5.627, 1.62, 7.434], [6.175, 0.134, 5.358], [9.041, 8.715, 14.243], [0.434, 5.36, 6.757], [0.163, 8.031, 6.064], [10.147, 8.488, 9.242], [0.248, 9.533, 10.325], [5.81, 4.188, 12.396], [3.785, 7.96, 12.675], [0.928, 6.899, 6.97], [2.892, 5.455, 8.548], [7.207, 5.324, 6.032], [5.424, 0.999, 11.272], [8.911, 5.62, 16.661], [2.408, 3.897, 10.592], [8.858, 4.031, 16.465], [9.258, 0.904, 18.724], [1.488, 0.241, 21.915], [10.233, 8.346, 23.925], [7.151, 6.823, 20.238], [8.509, 5.067, 19.855], [3.236, 1.658, 22.398], [6.001, 7.574, 14.152], [0.231, 1.561, 20.023], [6.737, 0.288, 23.87], [4.134, 1.792, 15.932], [10.234, 6.906, 22.401], [3.24, 1.374, 20.269], [1.763, 7.218, 18.272], [7.406, 8.093, 18.69], [4.984, 8.021, 22.111], [3.304, 6.685, 20.286], [1.704, 0.016, 19.831], [5.667, 0.863, 17.928], [4.985, 9.494, 23.5], [8.496, 5.492, 21.915], [3.235, 0.289, 23.871], [8.482, 8.018, 22.113], [6.195, 1.318, 15.909], [3.507, 9.972, 14.606], [2.574, 4.238, 19.844], [6.731, 8.347, 23.928], [4.984, 2.772, 22.108], [6.736, 5.537, 23.87], [4.985, 4.244, 23.498], [1.452, 2.972, 18.72], [8.858, 8.4, 16.961], [10.238, 5.538, 23.875], [3.235, 5.539, 23.873], [3.236, 8.348, 23.926], [8.496, 0.241, 21.915], [1.487, 5.491, 21.916], [10.237, 0.286, 23.873], [3.806, 7.853, 18.486], [2.233, 1.067, 17.985], [8.485, 2.77, 22.113], [6.13, 3.262, 16.723], [5.533, 8.791, 19.187], [4.517, 3.341, 18.615], [1.484, 8.019, 22.114], [10.063, 6.651, 20.298], [0.383, 8.22, 17.099], [3.233, 6.909, 22.4], [6.732, 6.908, 22.401], [1.485, 9.494, 23.5], [10.446, 2.111, 17.368], [6.548, 4.349, 19.878], [1.158, 8.163, 12.509], [4.99, 0.245, 21.915], [10.237, 3.097, 23.922], [8.485, 9.493, 23.5], [6.733, 3.098, 23.924], [1.488, 2.769, 22.111], [1.487, 4.243, 23.5], [1.342, 5.902, 19.803], [3.237, 3.097, 23.925], [0.27, 9.748, 18.607], [4.552, 4.976, 19.825], [6.734, 1.66, 22.4], [8.468, 2.806, 19.133], [8.067, 9.907, 19.106], [8.488, 4.243, 23.5], [4.949, 0.172, 19.752], [6.391, 1.472, 20.309], [6.518, 2.69, 18.693], [10.236, 1.656, 22.398], [4.986, 5.494, 21.914], [9.741, 2.391, 14.708], [2.539, 2.745, 13.034], [8.165, 1.422, 16.744], [8.163, 5.992, 18.075], [6.666, 2.397, 14.275], [2.552, 0.339, 16.241], [0.36, 8.928, 14.059], [0.774, 2.055, 13.574], [1.693, 1.728, 15.18], [7.429, 8.083, 15.419], [1.607, 5.545, 16.198], [2.274, 3.9, 17.114], [5.196, 5.698, 13.945], [3.198, 9.209, 17.072], [1.063, 7.626, 15.188], [8.073, 6.286, 15.419], [4.2, 4.901, 15.335], [0.828, 9.927, 15.858], [3.228, 9.307, 19.847], [10.412, 6.153, 16.801], [0.468, 0.255, 13.271], [4.55, 6.01, 18.138], [4.158, 3.664, 16.609], [6.328, 9.955, 14.989], [4.888, 9.155, 13.741]]}, "structure_after_r2SCAN": {"cell_angstrom": [10.5, 10.5, 29.0], "elements": "O O O O O Si Si O Si Si Si Si O O O O O O Si O O O Si O Si Si O Si Si O O O O O O Si O O O O Si O O O O Si Si Si O O O Si Si Si O O O O O O O Si O O O Si O O Si Si O O Hf O O O Hf Hf O O O O Hf O O Hf O O Hf O Hf O O O Hf O O O O O Hf Hf O O O O O O O Hf O O O O O O O Hf Hf Hf Hf O O O O O Hf O O Hf Hf O O Hf Hf O O Hf Hf O Hf Hf O O O O O O Nb Nb Nb O Nb Li O Li O O O O O O O O O Nb O Nb", "tags": "000111011101001011000011101100111010001100010100101011000010011110001111122112112121112111222211122221122222211211121122211122222212112112111221111111111111111111111111", "positions_angstrom": [[0.65, 7.372, 8.526], [7.923, 1.244, 8.754], [8.606, 9.774, 5.741], [0.238, 3.588, 12.209], [2.726, 9.378, 10.642], [8.151, 6.413, 9.841], [7.054, 9.508, 6.184], [6.947, 6.144, 10.889], [8.046, 2.848, 9.12], [6.069, 4.777, 10.853], [3.577, 5.791, 7.116], [2.554, 8.078, 11.656], [9.646, 9.429, 8.049], [1.666, 3.479, 5.189], [8.934, 7.805, 10.024], [0.365, 2.667, 7.287], [-0.025, 4.744, 19.3], [2.473, 6.65, 10.887], [6.63, 6.561, 6.919], [2.725, 1.775, 6.811], [2.504, 6.864, 6.517], [7.392, 6.573, 8.364], [2.724, 2.595, 11.428], [1.728, 1.326, 11.11], [6.934, 3.056, 12.825], [6.426, 0.661, 8.492], [5.634, 0.39, 9.845], [9.465, 3.944, 11.298], [10.016, 9.482, 6.481], [9.395, 3.806, 5.417], [9.301, 2.822, 10.13], [9.275, 5.305, 10.359], [5.102, 10.428, 12.352], [0.58, 0.2, 6.298], [6.762, 1.79, 11.811], [1.262, 1.297, 7.301], [8.175, 3.65, 7.73], [7.003, 2.709, 5.49], [6.781, 3.66, 9.865], [4.646, 5.246, 10.345], [0.353, 3.848, 6.141], [1.536, 0.612, 8.729], [5.041, 6.431, 7.208], [4.235, 2.14, 11.087], [3.737, 4.37, 6.37], [9.305, 2.851, 16.264], [5.783, 1.675, 5.799], [3.136, 2.977, 5.805], [8.285, 3.826, 12.411], [4.432, 2.27, 5.072], [6.3, 8.384, 16.98], [7.929, 3.869, 6.143], [3.065, 5.338, 10.13], [1.582, 10.482, 10.21], [6.676, 9.743, 7.757], [6.801, 7.912, 6.014], [5.627, 1.62, 7.434], [6.175, 0.134, 5.358], [9.121, 8.909, 14.336], [0.434, 5.36, 6.757], [0.163, 8.031, 6.064], [10.158, 8.497, 9.246], [0.266, 9.54, 10.328], [5.84, 4.221, 12.386], [3.821, 8.052, 12.672], [0.928, 6.899, 6.97], [2.892, 5.455, 8.548], [7.207, 5.324, 6.032], [5.424, 1.078, 11.276], [8.783, 5.928, 16.724], [2.401, 3.936, 10.584], [8.749, 4.34, 16.474], [9.193, 1.241, 18.723], [1.369, 0.637, 21.99], [10.113, 8.742, 24.0], [7.048, 7.186, 20.314], [8.401, 5.44, 19.943], [3.116, 2.054, 22.473], [5.967, 7.807, 14.26], [0.149, 1.928, 20.042], [6.618, 0.684, 23.944], [4.13, 1.932, 15.917], [10.114, 7.302, 22.476], [3.109, 1.794, 20.315], [1.692, 7.559, 18.336], [7.301, 8.458, 18.775], [4.865, 8.417, 22.186], [3.18, 7.059, 20.38], [1.602, 0.395, 19.902], [5.626, 1.199, 18.018], [4.866, 9.89, 23.574], [8.377, 5.888, 21.99], [3.116, 0.685, 23.946], [8.362, 8.414, 22.188], [6.205, 1.54, 15.972], [3.391, 10.054, 14.654], [2.503, 4.64, 19.842], [6.612, 8.743, 24.002], [4.865, 3.168, 22.182], [6.617, 5.933, 23.945], [4.866, 4.64, 23.573], [1.375, 3.334, 18.763], [8.776, 8.732, 17.033], [10.118, 5.934, 23.95], [3.116, 5.935, 23.948], [3.116, 8.744, 24.0], [8.377, 0.637, 21.99], [1.368, 5.887, 21.99], [10.118, 0.682, 23.948], [3.726, 8.24, 18.656], [2.174, 1.394, 18.018], [8.366, 3.166, 22.188], [6.071, 3.46, 16.729], [5.46, 9.195, 19.311], [4.459, 3.803, 18.568], [1.365, 8.415, 22.189], [9.947, 7.034, 20.355], [0.303, 8.529, 17.167], [3.114, 7.305, 22.475], [6.613, 7.304, 22.476], [1.366, 9.89, 23.575], [10.414, 2.51, 17.4], [6.462, 4.689, 19.987], [1.218, 8.293, 12.575], [4.87, 0.641, 21.989], [10.118, 3.493, 23.997], [8.366, 9.889, 23.575], [6.614, 3.494, 23.999], [1.369, 3.165, 22.186], [1.368, 4.639, 23.575], [1.228, 6.265, 19.88], [3.118, 3.493, 23.999], [0.21, 10.095, 18.643], [4.487, 5.377, 19.894], [6.615, 2.056, 22.474], [8.369, 3.112, 19.128], [8.004, 10.261, 19.166], [8.369, 4.639, 23.574], [4.845, 0.565, 19.837], [6.263, 1.881, 20.388], [6.42, 3.058, 18.756], [10.117, 2.052, 22.473], [4.867, 5.89, 21.988], [9.767, 2.722, 14.729], [2.571, 2.805, 13.014], [8.2, 1.677, 16.722], [8.041, 6.301, 18.145], [6.726, 2.553, 14.312], [2.544, 0.607, 16.303], [0.427, 9.113, 14.115], [0.794, 2.249, 13.63], [1.692, 2.024, 15.248], [7.392, 8.459, 15.518], [1.49, 5.928, 16.218], [2.226, 4.208, 17.118], [5.541, 5.884, 14.217], [3.238, 9.575, 17.201], [1.115, 7.86, 15.32], [7.925, 6.598, 15.508], [4.256, 5.11, 15.399], [0.826, 10.175, 15.92], [3.135, 9.7, 19.992], [10.283, 6.475, 16.881], [0.47, 0.451, 13.35], [4.656, 6.524, 18.337], [4.071, 3.832, 16.593], [6.307, 10.196, 14.988], [4.8, 9.286, 13.78]]}, "run_times": ["melt and quench of 2 cells with the learned potential PET-MAD, 64 runs (168 atoms): 2,368 to 6,025 s each on 4 vCPUs (AMD EPYC, Intel Xeon).", "r²SCAN relaxation, 128 runs (168 atoms): 86 to 1,017 s each on 16 vCPUs (AMD EPYC, Intel Xeon).", "HSE06 single point, 4 runs (168 atoms): 381 to 480 s each on 16 vCPUs (AMD EPYC)."]}